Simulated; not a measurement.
{"formula": "MnNp3N6", "space_group": "Cmc2_1", "property": "magnetic ground state among collinear orders", "method": {"name": "r²SCAN", "program": "dft", "known_error": "On compounds of Ce, Yb and the actinides in our tests, it told rightly whether a magnet has a net moment or is an antiferromagnet in 29 of 41, and gave moments to 30 of 43 that have no magnetic order."}, "notes": ["The moments are spins alone, and a site's is that within a sphere whose radius is about 0.4 of its atom's shortest bond.", "A label such as Np1 counts that element's sites, in the structure's order.", "The values with spin–orbit coupling rest on a further run, with no atom moved and the spins started along c. All the others leave it out. A small change in an actinide's spin doesn't show that the coupling matters little.", "The polarisation is averaged over about 0.1 eV.", "A partly filled 5f shell has several states in r²SCAN, and a calculation can end in one that is up to 0.1 eV per atom above the lowest, with another gap and another ranking of the magnetic orders. In our tests, r²SCAN's volumes for metals with moments on uranium, plutonium or americium ran from 6% too small to 15% too large.", "The moments on neptunium are the spins alone, without the orbital moment, which opposes the spin and is usually as large or larger. The real moments on neptunium, and their order, may be quite different, and in many such metals they vanish.", "The fillings of the 5f orbitals in these states weren't compared, so some of the difference between them may not be a coupling of the spins.", "r²SCAN can give a metal moments that are too large, or that the real one lacks, and can choose the wrong order."], "caution": "Some of these results are doubtful; see the notes after them.", "structure": {"cell": {"a": 8.976, "b": 11.259, "c": 5.348}, "sites": [["Np", "4a", 0, 0.1043, 0], ["Np", "8b", 0.1965, 0.3898, 0.0239], ["Mn", "4a", 0, 0.3043, 0.5734], ["N", "4a", 0, 0.2887, 0.2395], ["N", "4a", 0, 0.4459, 0.7114], ["N", "8b", 0.1578, 0.014, 0.2593], ["N", "8b", 0.1491, 0.2359, 0.7398]], "relaxed_in": "r²SCAN", "starting_structure": "a guess, made by putting other elements into a known structure and scaling its cell"}, "values": {"magnetic_order": "ferromagnetic", "kind_of_order_is_decided_in_this_method": true, "net_moment_μB_per_formula_unit": 10.0, "magnetisation_T": 0.86, "site_moments_μB": {"Np1": 2.31, "Np2": 2.48, "Mn": 1.68, "N1": -0.14, "N2": -0.1, "N3": -0.2, "N4": -0.11}, "spin_polarisation_at_fermi_level_percent": 100, "whole_band_gap_of_the_insulating_spin_eV": 2.43, "with_spin_orbit": {"sizes_of_spin_moments_μB": {"Mn": 1.71, "Np": {"from": 2.18, "to": 2.29}, "N": 0.13}, "net_spin_moment_μB_per_formula_unit": 9.57}, "without_it_on_the_same_k_points": {"sizes_of_spin_moments_μB": {"Mn": 1.68, "Np": {"from": 2.31, "to": 2.48}, "N": {"from": 0.1, "to": 0.2}}, "net_spin_moment_μB_per_formula_unit": 10.0}, "list_of_orders": [{"order": "parallel spins", "energy_meV_per_magnetic_atom": 0}, {"order": "spins opposed in none of the Mn–Np2 pairs at 3.14 Å, none of the Mn–Np1 pairs at 3.21 Å, none of the Mn–Np2 pairs at 3.50 Å, all of the Np1–Np1 pairs at 3.56 Å, none of the Np2–Np2 pairs at 4.24 Å and all at 5.08 Å", "energy_meV_per_magnetic_atom": 65}, {"order": "spins opposed in half of the Mn–Np2 pairs at 3.14 Å, half of the Mn–Np1 pairs at 3.21 Å, none of the Mn–Np2 pairs at 3.50 Å, half of the Np1–Np1 pairs at 3.56 Å, half of the Np2–Np2 pairs at 4.24 Å and half at 5.08 Å", "energy_meV_per_magnetic_atom": 66}, {"order": "Mn opposed to Np (spins opposed in all of the Mn–Np2 pairs at 3.14 Å, all of the Mn–Np1 pairs at 3.21 Å, all of the Mn–Np2 pairs at 3.50 Å, none of the Np1–Np1 pairs at 3.56 Å, none of the Np2–Np2 pairs at 4.24 Å and none at 5.08 Å) (1.3 μB on Mn)", "energy_meV_per_magnetic_atom": 93}]}, "ground_state": {"method": "r²SCAN", "program": "dft", "energy_above_hull_meV_per_atom": 42}, "notes_on_the_results": {"notes": ["By their coarse meshes of k-points, the list's energies can be several meV off.", "The pairs that N bridges at over 140° are Np–N–Np at 5.08 Å (150°).", "This is the lowest state found from 24 collinear starts. The list's distances and energies, per Np or Mn atom, are from rougher runs with fewer k-points, on the structure relaxed from parallel spins. With the two compared states relaxed and with the full k-points, the best other state lies 58 meV per Np or Mn atom higher. The list leaves out further states, from +72 up.", "It is a half-metal, with its gap in the minority spin. DFT can miss strong correlation in the 5f bands of neptunium, so the real states at the Fermi level may be quite different."]}}